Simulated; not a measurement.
{"formula": "In2NCl2", "space_group": "C2/m", "property": "electric field gradients and quadrupole couplings", "method": {"name": "r²SCAN+rVV10", "program": "dft", "known_error": "In our tests on 74 crystals, 83 quadrupole couplings of various elements lay typically 10% from the measured ones, and within 25% four times in five, though small ones can be far off."}, "notes": ["The gradients are for atoms at rest. Vzz is the tensor's principal value of largest size. A coupling is the size of eQVzz/h, for the isotope's tabulated quadrupole moment Q (Stone, IAEA, INDC(NDS)-0833, 2021). A site's number counts its element's sites in the structure's order.", "Spin–orbit coupling is left out, which can move the gradients at and beside In. In our tests it moved some heavy elements' by next to nothing, and Bi's in Bi₂Se₃ by over half.", "The remaining notes are on the crystal's structure and ground state.", "The gap in r²SCAN+rVV10 is typically 20 to 30% too narrow, by our tests."], "caution": "Some of these results are doubtful; see the notes after them.", "values": {"sites": {"In1": {"Vzz_1e21_V_per_m2": -5.24, "asymmetry": 0.87, "isotope": "115In", "quadrupole_coupling_size_MHz": 97.8, "highest_NQR_line_MHz": 15.3}, "In2": {"Vzz_1e21_V_per_m2": -9.69, "asymmetry": 0.26, "isotope": "115In", "quadrupole_coupling_size_MHz": 181, "highest_NQR_line_MHz": 30.0}, "N": {"Vzz_1e21_V_per_m2": -11.0, "asymmetry": 0.02, "isotope": "14N", "quadrupole_coupling_size_MHz": 5.46, "highest_NQR_line_MHz": 4.12}, "Cl1": {"Vzz_1e21_V_per_m2": -8.85, "asymmetry": 0.18, "Vzz_axis": "at 89° to its shortest bond (to In)", "isotope": "35Cl", "quadrupole_coupling_size_MHz": 17.5, "highest_NQR_line_MHz": 8.79}, "Cl2": {"Vzz_1e21_V_per_m2": 4.03, "asymmetry": 0.38, "Vzz_axis": "at 12° to its shortest bond (to In)", "isotope": "35Cl", "quadrupole_coupling_size_MHz": 7.95, "highest_NQR_line_MHz": 4.07}}}, "structure": {"cell": {"a": 17.684, "b": 3.896, "c": 8.013, "beta": 99.98}, "sites": [["In", "4i", 0.0923, 0, 0.179], ["In", "4i", 0.2729, 0, 0.1783], ["N", "4i", 0.4773, 0, 0.5386], ["Cl", "4i", 0.1764, 0, 0.6044], ["Cl", "4i", 0.4129, 0, 0.0883]], "relaxed_in": "r²SCAN+rVV10", "starting_structure": "a calculated one from the Alexandria database"}, "ground_state": {"method": "r²SCAN+rVV10", "program": "dft", "energy_above_hull_meV_per_atom": 97, "magnetic_order": "none"}, "notes_on_the_results": {"notes": ["By Löwdin's projections, Cl1's p orbital along the axis of Vzz holds 1.93 electrons, and the two across it 1.75 each on average; Cl2's p orbital along the axis of Vzz holds 1.74 electrons, and the two across it 1.83 each on average. These counts move charge from anions to cations, so they compare only between sites with like neighbours, and to about 0.03 electron. In our tests an imbalance of under 0.2 electron followed the gradient poorly.", "Where the asymmetry is near 1, Vzz's sign and axis say little.", "The remaining notes are on the crystal's structure and ground state.", "The crystal's relaxation began in space group P-1 with 10 atoms in the primitive cell, and ended within 0.03 Å of the higher symmetry of space group C2/m.", "Started from a learned potential's guess instead, DFT relaxes the crystal into another form, with space group C2/m and 26.79 Å³ per atom, which is 4 meV per atom lower."]}, "run_times": {"this_property": ["r²SCAN+rVV10 single point with electric field gradients (10 atoms, 160 k-points): 37 s on 16 vCPUs (Intel Xeon).", "r²SCAN+rVV10 single point (10 atoms, 160 k-points): 16 s on 16 vCPUs (Intel Xeon).", "Together these used 14 vCPU-minutes."]}}